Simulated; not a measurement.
{"molecule": "Ta(NEtMe)", "what": "How (ethylmethylamido)tantalum ionises, takes up an electron and breaks into ions, in the gas", "formula": "C3H8NTa", "ligands": {"NEtMe": "ethylmethylamido"}, "about": "Each species is calculated as one molecule in vacuum, in its lowest form found. Molecules are chosen to fill series, and some have never been made.", "series": ["The ions of M(NEtMe), in the gas", "The ions of TaX, in the gas", "The ions of TaClₙ(NEtMe), in the gas", "The ions of Ta(NEtMe)ₙ, in the gas", "Ions by the loss of NEtMe from M(NEtMe), in the gas", "Ions by the loss of X from TaX, in the gas", "Ions by the loss of NEtMe from TaClₙ(NEtMe), in the gas", "Ions by the loss of NEtMe from Ta(NEtMe)ₙ, in the gas"], "method": {"program": "PySCF 2.15.1, with density fitting. Our own code converges most of its orbitals, by direct minimisation, moves the atoms, and does some of its sums in a faster order.", "structures": "Relaxed in ωB97X-D3(BJ) and def2-TZVP (def2-SVP on C and H past 12 atoms), with core potentials beyond Kr, and with diffuse s and p functions for an anion. Differences of its forces gave the harmonic vibrations. Hirshfeld's charges and spins rest on spherical, spin-restricted Hartree–Fock atoms in their ground configurations, with fractional fillings.", "search": "A neutral's shapes, conformers and spins were searched with the learned potential OrbMol-v2, and then with DFT. Each ion was relaxed in its likely spins, first in def2-SVP, from the neutral's structure, from forms that the potential proposed and, with up to 8 atoms, from stretched and bent ones. It's the lowest form that any start reached, even if its bonds changed. Other isomers weren't searched for, and may lie lower.", "energies": "Differences of single points on those structures, with all electrons and scalar relativity (X2C), in x2c-TZVPPall with diffuse s, p and d functions (on H, x2c-TZVPall with a diffuse s). Each electronic state is the lowest found in ωB97X-D3(BJ), and the other methods start from it. Open shells are unrestricted, and so is a singlet where that was found to lower it. The main method is ωB97M-V, whose VV10 term is added after convergence, and B2GP-PLYP is a double hybrid. Each species has the spin that is lowest in ωB97M-V, unless all three other functionals put another lower. PBE0, and r²SCAN more so, tend to spread a hole or an extra electron too widely, which makes such ions too stable. An anion counts only if it holds its electron, in ωB97M-V and at its own structure, since the energy of one that doesn't depends on the basis.", "CCSD(T)": "On BHandHLYP's determinant of the same state, in x2c-QZVPPall with diffuse s to f functions (on H, x2c-TZVPPall with diffuse s and p). The empty orbitals are cut to the natural ones with fillings over about 10⁻⁴, and MP2 adds the rest. The valence is correlated, with the outer core of groups 1 to 12 and the filled d shell of groups 13 and 14. It isn't extrapolated to a complete basis.", "shared_terms": "Every method's value includes the same spin–orbit shift, from two-component X2C with Boettger's screening, in a split-valence basis, with 30% exact and 70% non-collinear Slater exchange, whose spin part is scaled where a transition metal's spin would otherwise change. In tests that scaling itself lowered a state by up to 0.14 eV (2% of an ionisation energy), and which states had it isn't recorded. The shift can also miss much of a degenerate level's lowering, which matters most in small radicals of heavy metals. Adiabatic values and thresholds are for 0 K, with the same unscaled zero-point energies. Vertical ones have none. An affinity is positive where the anion lies below the neutral.", "neutrals_whose_search_was_refined_in_PBE0-D3(BJ)_in_dft": ["NEtMe"]}, "checks_against_measurements": ["On 24 measured vertical ionisation energies of transition metals' compounds (d⁰ and d¹⁰ halides and oxides, metallocenes and two carbonyls), ωB97M-V is off by a mean of 0.22 eV (2.3%), which passes the limit of 5% that was set beforehand, as do its trends. It had no case like this one, so this counts as unchecked.", "On 23 measured adiabatic ionisation energies of transition metals' compounds (small oxides, carbonyls, Cp compounds and three monofluorides), ωB97M-V is off by a mean of 0.22 eV (2.9%), which passes the limit of 5% that was set beforehand, as do its trends. It had no case like this one, so this counts as unchecked.", "On 36 measured adiabatic electron affinities of transition metals' compounds (mostly oxides and carbonyls, with only two halides), ωB97M-V is off by a mean of 0.20 eV (9.8%), which passes the limit of 12% that was set beforehand, as do its trends. It had no case like this one, so this counts as unchecked.", "On 14 measured vertical detachment energies (two thirds of them of metal halides' closed-shell anions), ωB97M-V is off by a mean of 0.13 eV (2.7%), but that is too few to judge. It gave no value for 1 more. Its mean signed error is -2.0%, and its largest is 0.22 eV. Its differences between related molecules are 17% off, and 5 of the 5 that are clearly not zero have the right sign. The other methods' mean errors are PBE0-D3(BJ) 11.1% on 14, r²SCAN-D4 15.0% on 14, B2GP-PLYP-D3(BJ) 5.4% on 14, CCSD(T) 1.2% on 14.", "On 16 measured thresholds of dissociative ionisation (of halomethanes, three hydrides and three carbonyls), ωB97M-V is off by a mean of 0.25 eV (2.1%), which passes the limit of 3% that was set beforehand, as do its trends. It had no case like this one, so this counts as unchecked.", "Vertical affinities and the other thresholds have no check of their own."], "check_of_the_search": "120 of these molecules, of up to 25 atoms, were drawn at random and calculated again from other starts, with twice the search. Of 63 main-group ones, 59 kept their ionisation energies and adiabatic affinity within 0.05 eV (about 0.5% of an ionisation energy), and in 1 a value changed by over 0.2 eV or only one search found the ion. Of 57 with a transition metal, 54 kept their ionisation energies and adiabatic affinity within 0.05 eV (about 0.5% of an ionisation energy), and in none a value changed by over 0.2 eV or only one search found the ion.", "check_in_a_second_code": "Psi4 1.11 repeated ωB97M-V's single points for 56 small molecules drawn at random, from its own first guess and with no search for the electronic state. Of 99 adiabatic ionisation energies and affinities, 88 agree within 0.02 eV (about 0.2% of an ionisation energy, or 1% of an affinity), and 9 differ by over 0.1 eV. In 8 of those Psi4's total energies are the higher, as they would be if it stopped in a higher state. The median difference is 0.3 meV. ", "doubts": ["One determinant may give only part of the spin–orbit lowering of the free Ta, so thresholds that produce it may be too high.", "One determinant may give only part of the spin–orbit lowering of the free Ta⁺, so thresholds that produce it may be too high.", "One determinant may give only part of the spin–orbit lowering of the free Ta⁻, so thresholds that produce it may be too high.", "Some of these results are doubtful; see the notes after them."], "ionisation": {"vertical_ionisation_energy": {"eV": {"ωB97M-V": 6.68, "PBE0-D3(BJ)": 6.37, "r²SCAN-D4": 6.39, "B2GP-PLYP-D3(BJ)": 6.5, "CCSD(T)": 6.64}, "agreement": "They agree on its sign, and span 0.31 eV (5% of ωB97M-V's).", "of_which_eV": {"spin–orbit": 0.21}}, "adiabatic_ionisation_energy": {"the_ion_is": "rearranged", "eV": {"ωB97M-V": 6.56, "PBE0-D3(BJ)": 6.23, "r²SCAN-D4": 6.25, "B2GP-PLYP-D3(BJ)": 6.39, "CCSD(T)": 6.54}, "agreement": "They agree on its sign, and span 0.33 eV (5% of ωB97M-V's).", "of_which_eV": {"zero-point": 0.01, "spin–orbit": 0.25}}, "the_ion's_relaxation_from_the_neutral's_structure_in_ωB97M-V_eV": -0.18, "the_orbital_that_is_emptied_in_ωB97M-V": {"percent_on": {"Ta 6s": 81, "Ta 5d": 15}, "rms_radius_Å": 1.9, "without_that_electron_it_is_a": "quartet"}, "notes": ["Ta(NEtMe)⁺ has 1 new Ta–C contact at a bonding distance (2.58 Å) and 1 new Ta–H contact at a bonding distance (2.28 Å).", "A spectrum is unlikely to show the adiabatic value, since that form is so unlike the neutral, and a barrier may lie between them."]}, "attachment": {"vertical_electron_affinity": {"eV": {"ωB97M-V": 0.08, "PBE0-D3(BJ)": 0.21, "r²SCAN-D4": 0.17, "B2GP-PLYP-D3(BJ)": 0.02, "CCSD(T)": 0.19}, "agreement": "They leave its sign open, as one is within 0.05 eV of zero, and span 0.19 eV (238% of ωB97M-V's).", "of_which_eV": {"spin–orbit": -0.24}}, "adiabatic_electron_affinity": {"eV": {"ωB97M-V": 0.17, "PBE0-D3(BJ)": 0.27, "r²SCAN-D4": 0.22, "B2GP-PLYP-D3(BJ)": 0.09, "CCSD(T)": 0.28}, "agreement": "They agree on its sign, and span 0.19 eV (112% of ωB97M-V's).", "of_which_eV": {"zero-point": 0.04, "spin–orbit": -0.24}}, "anion's_vertical_detachment_energy": {"eV": {"ωB97M-V": 0.24, "PBE0-D3(BJ)": 0.36, "r²SCAN-D4": 0.29, "B2GP-PLYP-D3(BJ)": 0.18, "CCSD(T)": 0.34}, "agreement": "They agree on its sign, and span 0.18 eV (75% of ωB97M-V's).", "of_which_eV": {"spin–orbit": -0.24}}, "the_ion's_relaxation_from_the_neutral's_structure_in_ωB97M-V_eV": -0.05, "the_extra_electron's_orbital_in_the_relaxed_anion_in_ωB97M-V": {"percent_on": {"Ta 5d": 98}, "rms_radius_Å": 1.5, "without_that_electron_it_is_a": "triplet"}}, "breaking": {"a_threshold_is": "The least energy that an electron has to bring, for two parts at rest in their lowest forms. An ion can appear later than that, since no barrier or rate of breaking is calculated, and attachment happens only at the molecule's resonances, which aren't calculated either. A negative threshold means that the step gives out energy. To break a bond into neutrals or an ion pair, an electron usually has to excite the molecule first, which can take several eV more than the energy given. Only the breaks that are listed were calculated, and another, such as one within a ligand or the loss of H2 or HX, may need less.", "breaks": [{"parts": [{"species": "Ta", "name": "tantalum atom", "spins": {"Ta": "quartet", "Ta⁺": "quintet", "Ta⁻": "quintet"}, "in_ωB97M-V_eV": {"adiabatic ionisation energy": 7.71, "adiabatic electron affinity": -0.22}}, {"species": "NEtMe", "name": "ethylmethylaminyl radical", "spins": {"NEtMe": "doublet", "NEtMe⁺": "singlet", "NEtMe⁻": "singlet"}, "in_ωB97M-V_eV": {"adiabatic ionisation energy, to NEtMe⁺ (rearranged)": 5.19, "adiabatic electron affinity": 0.57}, "notes": ["NEtMe⁺ has 1 stretched or broken C–H bond (1.97 Å) and 1 new N–H contact at a bonding distance (1.02 Å).", "In the search's def2-SVP, the lowest form with the neutral's bonds is a triplet 3.6 eV higher, which may not be a minimum."]}], "thresholds": [{"bond dissociation energy at 0 K": "Ta(NEtMe) → Ta + NEtMe", "eV": {"ωB97M-V": 3.36, "PBE0-D3(BJ)": 3.54, "r²SCAN-D4": 3.67, "B2GP-PLYP-D3(BJ)": 3.58, "CCSD(T)": 3.54}, "agreement": "They agree on its sign, and span 0.31 eV (9% of ωB97M-V's).", "of_which_eV": {"zero-point": -0.11, "spin–orbit": -0.1}}, {"dissociative ionisation": "e⁻ + Ta(NEtMe) → Ta⁺ + NEtMe + 2 e⁻", "eV": {"ωB97M-V": 11.08, "PBE0-D3(BJ)": 10.93, "r²SCAN-D4": 10.92, "B2GP-PLYP-D3(BJ)": 11.2, "CCSD(T)": 11.17}, "agreement": "They agree on its sign, and span 0.28 eV (3% of ωB97M-V's).", "of_which_eV": {"zero-point": -0.11, "spin–orbit": 0.11}, "dissociation_energy_of_Ta(NEtMe)⁺_into_these_in_ωB97M-V_eV": 4.52}, {"dissociative ionisation": "e⁻ + Ta(NEtMe) → Ta + NEtMe⁺ (rearranged) + 2 e⁻", "eV": {"ωB97M-V": 8.56, "PBE0-D3(BJ)": 8.81, "r²SCAN-D4": 9.03, "B2GP-PLYP-D3(BJ)": 8.75, "CCSD(T)": 8.76}, "agreement": "They agree on its sign, and span 0.47 eV (5% of ωB97M-V's).", "of_which_eV": {"zero-point": 0.02, "spin–orbit": -0.1}, "dissociation_energy_of_Ta(NEtMe)⁺_into_these_in_ωB97M-V_eV": 2.0}, {"dissociative attachment": "e⁻ + Ta(NEtMe) → Ta⁻ + NEtMe", "eV": {"ωB97M-V": 3.59, "PBE0-D3(BJ)": 3.39, "r²SCAN-D4": 3.44, "B2GP-PLYP-D3(BJ)": 3.79, "CCSD(T)": 3.56}, "agreement": "They agree on its sign, and span 0.40 eV (11% of ωB97M-V's).", "of_which_eV": {"zero-point": -0.11, "spin–orbit": 0.21}, "dissociation_energy_of_Ta(NEtMe)⁻_into_these_in_ωB97M-V_eV": 3.76}, {"dissociative attachment": "e⁻ + Ta(NEtMe) → Ta + NEtMe⁻", "eV": {"ωB97M-V": 2.8, "PBE0-D3(BJ)": 3.04, "r²SCAN-D4": 3.16, "B2GP-PLYP-D3(BJ)": 3.01, "CCSD(T)": 2.91}, "agreement": "They agree on its sign, and span 0.36 eV (13% of ωB97M-V's).", "of_which_eV": {"zero-point": -0.19, "spin–orbit": -0.1}, "dissociation_energy_of_Ta(NEtMe)⁻_into_these_in_ωB97M-V_eV": 2.97}, {"ion pair": "e⁻ + Ta(NEtMe) → Ta⁻ + NEtMe⁺ (rearranged) + e⁻", "eV": {"ωB97M-V": 8.78, "PBE0-D3(BJ)": 8.67, "r²SCAN-D4": 8.81, "B2GP-PLYP-D3(BJ)": 8.96, "CCSD(T)": 8.78}, "agreement": "They agree on its sign, and span 0.29 eV (3% of ωB97M-V's).", "of_which_eV": {"zero-point": 0.02, "spin–orbit": 0.21}}]}], "notes": ["In ωB97M-V the lowest dissociative ionisation here is e⁻ + Ta(NEtMe) → Ta + NEtMe⁺ (rearranged) + 2 e⁻, at 8.56 eV. It's the lowest in the other methods too.", "Of the thresholds given, the lowest whose ion keeps its own bonds is e⁻ + Ta(NEtMe) → Ta⁺ + NEtMe + 2 e⁻, at 11.08 eV.", "In ωB97M-V the lowest dissociative attachment here is e⁻ + Ta(NEtMe) → Ta + NEtMe⁻, at 2.80 eV. It's the lowest in the other methods too."]}, "structures": [{"species": "Ta(NEtMe)", "spin": "triplet", "⟨S²⟩_in_ωB97M-V": 2.04, "spins_relaxed": ["singlet", "triplet", "quintet"], "electronic_energies_of_other_low_spins_over_this_one_eV": {"singlet": {"ωB97M-V": 0.32, "PBE0-D3(BJ)": 0.31, "r²SCAN-D4": 0.31, "B2GP-PLYP-D3(BJ)": 0.33, "note": "This is a mixture of spins (⟨S²⟩ is 1.03 in ωB97M-V), so the pure singlet's gap may differ much. It's probably about twice as large."}, "quintet": {"ωB97M-V": 0.54, "PBE0-D3(BJ)": 0.15, "r²SCAN-D4": 0.16, "B2GP-PLYP-D3(BJ)": 0.47}}, "starts_relaxed": {"by the learned potential": 58, "by DFT": 6}, "in_ωB97X-D3(BJ)": {"parts": [{"part": "Ta", "count": 1, "Hirshfeld_charge_e": 0.07, "Hirshfeld_spin": 1.94}, {"part": "NEtMe", "count": 1, "distances_Å": {"Ta–N": 1.93}, "Hirshfeld_charge_e": -0.07, "Hirshfeld_spin": 0.06}], "zero_point_energy_eV": 3.007, "atoms_Å": "Ta 0.000 0.000 0.000; C 0.254 -3.817 1.174; C -0.167 -2.967 -0.023; N 0.674 -1.793 -0.243; C 2.035 -2.075 -0.671; H 1.258 -4.247 1.039; H 0.262 -3.210 2.093; H -0.449 -4.654 1.317; H -1.202 -2.611 0.129; H -0.183 -3.582 -0.943; H 2.044 -2.676 -1.598; H 2.610 -2.617 0.099; H 2.563 -1.129 -0.876"}}, {"species": "Ta(NEtMe)⁺", "spin": "quartet", "⟨S²⟩_in_ωB97M-V": 3.77, "spins_relaxed": ["doublet", "quartet"], "electronic_energies_of_other_low_spins_over_this_one_eV": {"doublet": {"ωB97M-V": 0.04, "PBE0-D3(BJ)": 0.28, "r²SCAN-D4": 0.21, "B2GP-PLYP-D3(BJ)": 0.13, "note": "This is a mixture of spins (⟨S²⟩ is 1.17 in ωB97M-V), so the pure doublet's gap may differ much."}}, "starts_relaxed": {"by the learned potential": 28, "by DFT": 6}, "in_ωB97X-D3(BJ)": {"parts": [{"part": "Ta", "count": 1, "Hirshfeld_charge_e": 0.74, "Hirshfeld_spin": 2.91}, {"part": "NEtMe", "count": 1, "distances_Å": {"Ta–N": 1.871}, "Hirshfeld_charge_e": 0.26, "Hirshfeld_spin": 0.09}], "zero_point_energy_eV": 3.015, "atoms_Å": "Ta 0.000 0.000 0.000; C 0.618 -3.436 1.142; C 0.228 -2.571 -0.048; N 1.144 -1.448 -0.312; C 2.511 -1.735 -0.719; H 1.561 -3.966 0.943; H 0.743 -2.828 2.050; H -0.157 -4.194 1.330; H -0.796 -2.132 0.151; H 0.088 -3.155 -0.972; H 2.509 -2.374 -1.617; H 3.055 -2.248 0.088; H 3.026 -0.794 -0.951"}}, {"species": "Ta(NEtMe)⁻", "spin": "quartet", "⟨S²⟩_in_ωB97M-V": 3.8, "spins_relaxed": ["doublet", "quartet", "sextet"], "starts_relaxed": {"by the learned potential": 32, "by DFT": 7}, "in_ωB97X-D3(BJ)": {"parts": [{"part": "Ta", "count": 1, "Hirshfeld_charge_e": -0.62, "Hirshfeld_spin": 2.9}, {"part": "NEtMe", "count": 1, "distances_Å": {"Ta–N": 2.014}, "Hirshfeld_charge_e": -0.38, "Hirshfeld_spin": 0.1}], "zero_point_energy_eV": 2.964, "atoms_Å": "Ta 0.000 0.000 0.000; C 0.277 -3.882 1.202; C -0.119 -3.030 -0.011; N 0.712 -1.870 -0.232; C 2.054 -2.151 -0.675; H 1.290 -4.305 1.090; H 0.268 -3.262 2.113; H -0.424 -4.725 1.341; H -1.156 -2.669 0.137; H -0.142 -3.677 -0.917; H 2.071 -2.753 -1.611; H 2.668 -2.693 0.075; H 2.571 -1.197 -0.886"}}], "notes_on_the_results": {"doubts": ["In the reference determinant of B2GP-PLYP-D3(BJ), Ta(NEtMe) is a mixture of spins (⟨S²⟩ is 2.19, against 2.00 for a pure triplet), which makes B2GP-PLYP-D3(BJ) less sure.", "The doublet of Ta(NEtMe)⁺ lies too close to its quartet to be sure of its spin.", "The lowest state of Ta(NEtMe)⁺ at the neutral's structure differs from the neutral's by more than one electron's orbital, so a spectrum's first strong band may be another's.", "In the reference determinant of B2GP-PLYP-D3(BJ), Ta(NEtMe) at the anion's structure is a mixture of spins (⟨S²⟩ is 2.22, against 2.00 for a pure triplet), which makes B2GP-PLYP-D3(BJ) less sure."]}, "run_times": ["search over shapes, conformers and spins, with the learned potential OrbMol-v2 (13 atoms): 39 s on 4 vCPUs (AMD EPYC).", "ωB97X-D3(BJ) relaxations of a neutral species, with its vibrations, and its single points in four functionals and with spin–orbit coupling, and its ions at that structure, its Hartree–Fock orbitals and its dipole in small fields, in PySCF (13 atoms): 1,863 s on 8 vCPUs (Intel Xeon).", "CCSD(T) in a quadruple-zeta basis, in PySCF, 6 runs (13 atoms): 1,474 to 3,536 s each on 16 vCPUs (AMD EPYC, Intel Xeon).", "search over the ions' shapes, conformers and spins, with the learned potential OrbMol-v2, 2 runs (12 to 13 atoms): 41 to 121 s each on 4 vCPUs (AMD EPYC).", "ωB97X-D3(BJ) relaxations of a cation, with its vibrations, and its single points in four functionals and with spin–orbit coupling, in PySCF (13 atoms): 1,074 s on 8 vCPUs (AMD EPYC).", "ωB97X-D3(BJ) relaxations of an anion, with its vibrations, and its single points in four functionals and with spin–orbit coupling, in PySCF (13 atoms): 1,091 s on 8 vCPUs (AMD EPYC).", "ωB97X-D3(BJ) relaxations of a neutral species, with its vibrations, and its single points in four functionals and with spin–orbit coupling, and its ions at that structure, its Hartree–Fock orbitals and its dipole in small fields, in PySCF, 2 runs (1 to 12 atoms): 184 to 809 s each on 4 vCPUs (AMD EPYC).", "CCSD(T) in a quadruple-zeta basis, in PySCF, 3 runs (1 atoms): 41 to 70 s each on 4 vCPUs (AMD EPYC).", "ωB97X-D3(BJ) relaxations of a cation, with its vibrations, and its single points in four functionals and with spin–orbit coupling, in PySCF, 2 runs (1 to 12 atoms): 76 to 528 s each on 4 vCPUs (AMD EPYC).", "ωB97X-D3(BJ) relaxations of an anion, with its vibrations, and its single points in four functionals and with spin–orbit coupling, in PySCF, 2 runs (1 to 12 atoms): 102 to 595 s each on 4 vCPUs (AMD EPYC).", "CCSD(T) in a quadruple-zeta basis, in PySCF, 3 runs (12 atoms): 51 to 526 s each on 8 vCPUs (AMD EPYC)."]}